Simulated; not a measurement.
{"formula": "SrCaU2O8", "space_group": "R-3m", "property": "spin–orbit splittings at the band edges", "method": {"name": "r²SCAN with spin–orbit coupling", "program": "dft", "known_error": "In our tests on 11 semiconductors with no atom heavier than tellurium, r²SCAN's split-off energies were typically 5% under the measured ones (in Carrier and Wei, arXiv:cond-mat/0403409), while its gaps are usually too narrow, and its spin splittings have had only one test against measurement (Sakano et al., arXiv:1205.3005)."}, "notes": ["The bands, and so the gap, were made self-consistent with spin–orbit coupling, with no atom moved.", "The crystal has an inversion, which with time reversal keeps every level twofold, so no band's spins are split.", "Coordinates of k are in the reciprocal axes of the conventional cell.", "The remaining notes are on the crystal's structure and ground state.", "Where empty 5f levels set the gap, that in r²SCAN can be far narrower than a hybrid functional's, and we haven't tested it against measurement.", "With spin–orbit coupling a gap in r²SCAN is usually too narrow, so it needn't be nearer the real one than the gap without."], "structure": {"cell": {"a": 3.898, "c": 36.173}, "sites": [["Sr", "3a", 0, 0, 0], ["Ca", "3b", 0, 0, 0.5], ["U", "6c", 0, 0, 0.2474], ["O", "6c", 0, 0, 0.0721], ["O", "6c", 0, 0, 0.1932], ["O", "6c", 0, 0, 0.302], ["O", "6c", 0, 0, 0.4335]], "relaxed_in": "r²SCAN", "starting_structure": "a calculated one from the Materials Project"}, "values": {"r²SCAN_gap_without_the_coupling_eV": 2.41, "r²SCAN_gap_with_the_coupling_eV": 2.24, "valence_top_at": "near k = (0.21, 0, 1.42)", "conduction_bottom_at": "zone-boundary point k = (0, 0.5, 1)", "valence_spin_splitting_meV": 0, "valence_spin_splitting_coefficient_α_eV_Å": 0, "conduction_spin_splitting_meV": 0, "conduction_spin_splitting_coefficient_α_eV_Å": 0}, "ground_state": {"method": "r²SCAN", "program": "dft", "energy_above_hull_meV_per_atom": 1, "magnetic_order": "none"}, "notes_on_the_results": {"notes": ["Without the coupling, neither edge is a threefold level that lies clear of the other bands, so no split-off energy is given."]}, "run_times": {"this_property": ["r²SCAN+SOC single point with band energies (12 atoms, 100 k-points, with a search for the band edges over many further k-points): 12 s on 16 vCPUs (AMD EPYC)."]}}